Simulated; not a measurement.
{"formula": "YOF", "space_group": "R-3m", "property": "a dopant's or impurity's charge states, levels and formation energy", "of": {"defect": "Sr on Y's site"}, "series": ["Guests on Y's site in YOF (R-3m)", "Sr on Y's site in different crystals"], "results": {"r²SCAN": {"method": {"name": "r²SCAN supercell at one k-point, searched from several starting structures in PBEsol, corrected for its size, and set against HSE06's band edges, with the energies of the states that are stable or nearly so from a larger supercell of 132 atoms", "program": "VASP 6.6.1 for the supercells and the alignment of the band edges, and our DFT code for the host's permittivities, gap in HSE06 and competing phases, with our own scripts for the search, the relaxations and the size correction", "known_error": "As it's run here, 23 levels of single acceptors were 0.20 eV from measured ones on average, or 48% of their mean depth, and mostly too deep. It gave no value for 1 more, which may be the harder ones. The tests of the method as it's run here weren't blind: the calculation, and our rules for which values count, were refined after results on those cases had been seen, though nothing was fitted to them. With earlier builds and no larger supercell, a blind test missed our pass mark on 15 acceptors, whose depths were 0.20 eV from measured ones on average (75% of the mean depth), and mostly too large. Localised holes have come out as much as 0.8 eV too deep, which for Zn in Ga₂O₃ was 108% of the measured depth. Formation energies were checked only for 8 interstitial 3d metals in Si, and were 0.43 eV (16%) from measured ones on average, and mostly too low.", "formation_energies": "They are VASP's, all raised by 0.01 eV, which is our DFT code's difference from it on single points at a charge of −1, each with its own elements. That is because VASP's PAW files here are lighter."}, "values": {"host_band_gap_in_HSE06_eV": 6.64, "stable_charges": [1, 0, -1], "further_charges_may_be_stable": true, "transition_levels": [{"charges": "+1/0", "above_valence_band_eV": null, "below_conduction_band_eV": null}, {"charges": "0/-1", "rests_on": "the carrier's orbital in the distorted cell without it, which avoids self-interaction", "above_valence_band_eV": 1.51, "below_conduction_band_eV": 5.13, "kind": "hole localised at the defect"}], "formation_energy_with_fermi_level_at_valence_band_top_eV": {"+1": 1.21, "0": 1.95, "-1": 3.46}, "formation_energy_with_fermi_level_in_mid_gap_eV": 0.14, "growth_for_these_energies": {"favours_the_defect": "most", "chemical_potentials_from_elements_at_0_K_eV": {"Sr": -5.69, "Y": -8.04}, "in_equilibrium_with": ["O₂ gas at 1000 K and 1 bar", "solid Y₂O₃ from the Materials Project", "solid SrF₂ from the Materials Project"]}, "unpaired_electrons": {"+1": 0, "0": 1, "-1": 0}, "capture_of_a_carrier": {"charge_before": 0, "captures": "electron", "zero_phonon_line_eV": 5.13, "relaxation_energy_eV": 1.26, "mean_phonon_energy_meV": 44, "huang_rhys_factor": 28.4, "classical_barrier_to_nonradiative_capture_eV": 2.96, "emission_peak_if_radiative_eV": 3.87, "emission_width_at_300_K_eV": 0.67}}, "bader_charges": {"method": "Bader's partition of r²SCAN's density in our DFT code, on VASP's structures and spins, in units of e. They are usually much smaller than formal charges.", "by_the_cell's_charge": {"+3": {"guest": 1.67, "atom_that_it_replaces": 2.29, "nearest_neighbours": [{"element": "O", "count": 4, "mean_charge": -1.11, "in_the_perfect_crystal": -1.44}, {"element": "F", "count": 4, "mean_charge": -0.84, "in_the_perfect_crystal": -0.85}]}, "+1": {"guest": 1.65, "atom_that_it_replaces": 2.29, "nearest_neighbours": [{"element": "O", "count": 4, "mean_charge": -1.27, "in_the_perfect_crystal": -1.44}, {"element": "F", "count": 4, "mean_charge": -0.85, "in_the_perfect_crystal": -0.85}]}, "−1": {"guest": 1.63, "atom_that_it_replaces": 2.29, "nearest_neighbours": [{"element": "O", "count": 4, "mean_charge": -1.44, "in_the_perfect_crystal": -1.44}, {"element": "F", "count": 4, "mean_charge": -0.85, "in_the_perfect_crystal": -0.85}]}}}, "second_code": {"method": "Our DFT code repeated the stable states in r²SCAN as single points on VASP's structures and spins, with its own PAW files and its own energies of the elements. It then searched each for a lower electronic state, with the spin free and the atoms held. The structures, the band edges, any change in a larger supercell and any hydrogen-like estimate are taken from the first calculation, so those aren't checked. For a localised carrier only the closed shell at its structure was repeated, since its energy is taken from that.", "levels_above_valence_band": {"(0/−1)": {"VASP_eV": 1.51, "dft_eV": 1.5, "difference_as_percent_of_the_gap": -0.1}}, "formation_energy_from_the_elements_in_mid_gap": {"VASP_eV": 2.48, "dft_eV": 2.49, "difference_as_percent": 0.3}, "search_by_charge": {"+3": "It found no state more than 0.05 eV lower.", "+1": "It found no state more than 0.05 eV lower.", "−1": "It found no state more than 0.05 eV lower."}}}, "HSE06": {"method": {"name": "HSE06 supercell at one k-point, with the atoms relaxed from where r²SCAN left them after a search in PBEsol, and corrected for its size, with r²SCAN's changes of energy in a larger supercell of 132 atoms", "program": "Our DFT code, after the semilocal runs in VASP 6.6.1, with our own scripts for the search, the relaxations and the size correction", "known_error": "As it's run here, 22 levels of single acceptors were 0.12 eV from measured ones on average, or 29% of their mean depth. It gave no value for 2 more, which may be the harder ones. The tests of the method as it's run here weren't blind: the calculation, and our rules for which values count, were refined after results on those cases had been seen, though nothing was fitted to them. It usually binds a localised hole less deeply than the study in r²SCAN does."}, "values": {"host_band_gap_eV": 6.64, "stable_charges": [2, 1, -1], "further_charges_may_be_stable": true, "transition_levels": [{"charges": "+2/+1", "above_valence_band_eV": 0.64, "below_conduction_band_eV": 6.0}, {"charges": "+1/-1", "above_valence_band_eV": 1.31, "below_conduction_band_eV": 5.33}]}}, "DD-RSH-CAM": {"method": {"name": "DD-RSH-CAM supercell at one k-point, with the atoms relaxed from where r²SCAN left them after a search in PBEsol, and corrected for its size, with r²SCAN's changes of energy in a larger supercell of 132 atoms", "program": "Our DFT code, after the semilocal runs in VASP 6.6.1, with our own scripts for the search, the relaxations and the size correction", "known_error": "As it's run here, 20 levels of single acceptors were 0.53 eV from measured ones on average, or 122% of their mean depth, and mostly too deep. We count that as a miss. It gave no value for 4 more, which may be the harder ones. The tests of the method as it's run here weren't blind: the calculation, and our rules for which values count, were refined after results on those cases had been seen, though nothing was fitted to them. Localised holes have come out over 1 eV too deep, which for Li in MgO is over 150% of the measured depth."}, "values": {"host_band_gap_eV": 8.52, "stable_charges": [2, 1, -1], "further_charges_may_be_stable": true, "transition_levels": [{"charges": "+2/+1", "above_valence_band_eV": 1.96, "below_conduction_band_eV": 6.56}, {"charges": "+1/-1", "above_valence_band_eV": 2.58, "below_conduction_band_eV": 5.95}]}}}, "agreement": "The functionals r²SCAN, HSE06 and DD-RSH-CAM agree that this defect can turn positive (a donor level) or negative (an acceptor level), but not on its charges: in r²SCAN it is stable at a charge of +1, 0 and −1; in HSE06 and DD-RSH-CAM at +2, +1 and −1. A level counts here however deep it is, and needn't dope the crystal. In r²SCAN a state at a disputed charge isn't counted, so that difference may not be real. Further charges may be stable in each. Of the levels that can be compared, (+2/+1) differs most: HSE06 and DD-RSH-CAM put it 10% and 23% of the way up their gaps, and differ by 13% of the gap. Levels that aren't settled in r²SCAN are left out of this comparison, and may differ more. These results aren't independent: the hybrids start from r²SCAN's structures and spins, or from each other's, and try no other charge, and r²SCAN takes HSE06's band edges.", "formation_energy_from_the_elements_in_mid_gap": {"about": "The guest comes from its element at 0 K, and any atom that it replaces returns to its own, so no compound limits their chemical potentials. The Fermi level is in the middle of HSE06's gap, and each method has its own lowest charge there. The elements have r²SCAN's structures and magnetic orders in each method, but for weak moments and moves worth under 0.05 eV, and any change that r²SCAN found in a larger supercell is added in each. Unless it's noted otherwise, the r²SCAN and rev-vdW-DF2 values are VASP's, shifted by our DFT code's difference from it on single points in r²SCAN. The HSE06 value comes from the same code and supercells as its levels, with no dispersion forces. The rev-vdW-DF2 value comes from single points in VASP on r²SCAN's structures and spins, at each charge within 0.5 eV of the lowest in r²SCAN. HSE06's and rev-vdW-DF2's formation energies haven't been checked against measurements. HSE06's value rests on elemental Y, and a hybrid is poorly suited to a metal with partly filled d bands.", "r²SCAN": {"program": "VASP, shifted towards our DFT code", "charge": -1, "energy_eV": 2.49}, "HSE06": {"program": "our DFT code", "charge": -1, "energy_eV": 2.62, "by_charge_with_fermi_level_at_valence_band_top_eV": {"+2": 2.68, "+1": 3.32, "−1": 5.94}}, "rev-vdW-DF2": {"program": "VASP, shifted towards our DFT code", "charge": -1, "energy_eV": 2.23}, "agreement": {"on_the_sign": "they agree", "spread_eV": 0.39, "spread_as_percent_of_the_mean_size": 16}}, "explaining_quantities": {"about": "These are for the first supercell, and the charges that came out stable, except those whose energy is only an estimate. Each functional relaxes from the last one's structure, and stops once it's predicted to gain under 8 meV more (16 in r²SCAN, after its first step), so distances may be a few hundredths of an Å off its own minimum, or still the last one's. One k-point can split bonds that should be equal, by as much as 6% for a soft centre in a narrow gap, and so a splitting of that size doesn't show a real distortion. A guest's move off its site may be false too. Orbitals are Kohn–Sham ones at the supercell's one k-point, which misses the band edges, and count from that functional's own valence-band top with no correction for the cell's charge, so they aren't transition levels. The nearest atoms needn't all be bonded.", "host_band_edges_on_r²SCAN's_structure_with_the_mean_potentials_aligned": {"r²SCAN": {"valence_band_top_eV": 0.0, "conduction_band_bottom_eV": 5.5}, "HSE06": {"valence_band_top_eV": -0.74, "conduction_band_bottom_eV": 5.89}}, "host_static_permittivity_in_r²SCAN_principal_values": [11.8, 12.6, 12.6], "r²SCAN": {"moments_and_shares": "within VASP's atomic spheres", "nearest_atoms_of_the_replaced_atom_Å": {"O": [2.26, 2.26, 2.26, 2.27], "F": [2.42, 2.43, 2.43, 2.43]}, "by_charge": {"+3": {"is_settled": false, "nearest_atoms_Å": {"O": [2.39, 2.44, 2.51, 2.75], "F": [2.42, 2.46, 2.46, 2.51]}, "guest_off_its_site_Å": 0.12, "largest_move_of_a_host_atom_Å": 0.73, "the_cell's_moment_μB": 2, "moment_on_the_guest_μB": 0.01, "highest_filled_orbital": {"eV": -0.02, "percent_on_the_guest": 0}, "lowest_empty_orbital": {"eV": 0.44, "percent_on_the_guest": 0}}, "+1": {"nearest_atoms_Å": {"O": [2.37, 2.44, 2.49, 2.74], "F": [2.42, 2.48, 2.49, 2.49]}, "guest_off_its_site_Å": 0.07, "largest_move_of_a_host_atom_Å": 0.74, "the_cell's_moment_μB": 0, "highest_filled_orbital": {"eV": 0.13, "percent_on_the_guest": 1}, "lowest_empty_orbital": {"eV": 3.99, "percent_on_the_guest": 3}}, "0": {"nearest_atoms_Å": {"F": [2.38, 2.45, 2.46, 2.46], "O": [2.44, 2.44, 2.45, 2.55]}, "guest_off_its_site_Å": 0.18, "largest_move_of_a_host_atom_Å": 0.15, "percent_of_the_trapped_carrier_on_the_guest": 4}, "-1": {"no_atom_moved_in_this_functional": true, "nearest_atoms_Å": {"O": [2.44, 2.44, 2.44, 2.48], "F": [2.45, 2.49, 2.49, 2.5]}, "guest_off_its_site_Å": 0.1, "largest_move_of_a_host_atom_Å": 0.16, "the_cell's_moment_μB": 0, "highest_filled_orbital": {"eV": 0.1, "percent_on_the_guest": 1}, "lowest_empty_orbital": {"eV": 5.64, "percent_on_the_guest": 1}}}}, "HSE06": {"moments_and_shares": "Hirshfeld's and Voronoi's, in our DFT code", "nearest_atoms_of_the_replaced_atom_Å": {"O": [2.26, 2.26, 2.26, 2.26], "F": [2.43, 2.43, 2.43, 2.43]}, "by_charge": {"+3": {"is_settled": false, "nearest_atoms_Å": {"O": [2.39, 2.46, 2.52, 2.76], "F": [2.42, 2.45, 2.46, 2.53]}, "guest_off_its_site_Å": 0.15, "largest_move_of_a_host_atom_Å": 0.74, "the_cell's_moment_μB": 2, "moment_on_the_guest_μB": 0.02, "highest_filled_orbital": {"eV": -0.02, "percent_on_the_guest": 0}, "lowest_empty_orbital": {"eV": 2.06, "percent_on_the_guest": 1}}, "+2": {"nearest_atoms_Å": {"O": [2.37, 2.42, 2.53, 2.75], "F": [2.42, 2.46, 2.46, 2.52]}, "guest_off_its_site_Å": 0.13, "largest_move_of_a_host_atom_Å": 0.74, "the_cell's_moment_μB": 1, "moment_on_the_guest_μB": 0.01, "highest_filled_orbital": {"eV": 0.04, "percent_on_the_guest": 1}, "lowest_empty_orbital": {"eV": 2.12, "percent_on_the_guest": 1}}, "+1": {"nearest_atoms_Å": {"O": [2.38, 2.45, 2.49, 2.75], "F": [2.42, 2.49, 2.49, 2.49]}, "guest_off_its_site_Å": 0.08, "largest_move_of_a_host_atom_Å": 0.76, "the_cell's_moment_μB": 0, "highest_filled_orbital": {"eV": 0.14, "percent_on_the_guest": 0}, "lowest_empty_orbital": {"eV": 5.92, "percent_on_the_guest": 3}}, "-1": {"no_atom_moved_in_this_functional": true, "nearest_atoms_Å": {"O": [2.44, 2.44, 2.44, 2.47], "F": [2.46, 2.49, 2.49, 2.5]}, "guest_off_its_site_Å": 0.1, "largest_move_of_a_host_atom_Å": 0.16, "the_cell's_moment_μB": 0, "highest_filled_orbital": {"eV": 0.09, "percent_on_the_guest": 1}, "lowest_empty_orbital": {"eV": 6.77, "percent_on_the_guest": 1}}}}, "DD-RSH-CAM": {"moments_and_shares": "Hirshfeld's and Voronoi's, in our DFT code", "nearest_atoms_of_the_replaced_atom_Å": {"O": [2.26, 2.26, 2.26, 2.26], "F": [2.43, 2.43, 2.43, 2.43]}, "by_charge": {"+3": {"is_settled": false, "nearest_atoms_Å": {"O": [2.38, 2.46, 2.54, 2.77], "F": [2.41, 2.45, 2.46, 2.54]}, "guest_off_its_site_Å": 0.16, "largest_move_of_a_host_atom_Å": 0.78, "the_cell's_moment_μB": 2, "moment_on_the_guest_μB": 0.02, "highest_filled_orbital": {"eV": -0.07, "percent_on_the_guest": 0}, "lowest_empty_orbital": {"eV": 4.83, "percent_on_the_guest": 1}}, "+2": {"nearest_atoms_Å": {"O": [2.37, 2.42, 2.55, 2.77], "F": [2.42, 2.45, 2.46, 2.53]}, "guest_off_its_site_Å": 0.15, "largest_move_of_a_host_atom_Å": 0.76, "the_cell's_moment_μB": 1, "moment_on_the_guest_μB": 0.01, "highest_filled_orbital": {"eV": 0.03, "percent_on_the_guest": 1}, "lowest_empty_orbital": {"eV": 4.79, "percent_on_the_guest": 1}}, "+1": {"nearest_atoms_Å": {"O": [2.38, 2.45, 2.5, 2.77], "F": [2.42, 2.49, 2.5, 2.5]}, "guest_off_its_site_Å": 0.09, "largest_move_of_a_host_atom_Å": 0.78, "the_cell's_moment_μB": 0, "highest_filled_orbital": {"eV": 0.11, "percent_on_the_guest": 1}, "lowest_empty_orbital": {"eV": 8.4, "percent_on_the_guest": 4}}, "-1": {"nearest_atoms_Å": {"O": [2.45, 2.45, 2.45, 2.48], "F": [2.47, 2.49, 2.5, 2.5]}, "guest_off_its_site_Å": 0.1, "largest_move_of_a_host_atom_Å": 0.17, "the_cell's_moment_μB": 0, "highest_filled_orbital": {"eV": 0.06, "percent_on_the_guest": 1}, "lowest_empty_orbital": {"eV": 8.65, "percent_on_the_guest": 1}}}}}, "structure": {"host": {"relaxed_in": "r²SCAN", "relaxed_by": "our DFT code", "cell": {"a": 3.796, "c": 18.899}, "sites": [["Y", "6c", 0, 0, 0.2415], ["O", "6c", 0, 0, 0.1213], ["F", "6c", 0, 0, 0.3695]], "starting_structure": "a measured one from the Crystallography Open Database"}, "defect_in_r²SCAN": {"supercell_vectors_Å": [[7.592, -6.575, 0.0], [-7.592, -2.192, 6.3], [-1.898, -7.671, -6.3]], "the_16_nearest_atoms_from_the_guest_by_charge_Å": {"+3, not settled": [["O", -2.03, 1.08, -0.66], ["F", -1.81, -1.35, 0.86], ["O", 1.99, 1.19, -0.76], ["F", -0.03, -0.06, 2.46], ["F", 0.07, 2.22, 1.06], ["F", 1.9, -1.29, 1.0], ["O", -0.06, -0.08, -2.51], ["O", 0.52, -2.47, -1.07], ["Y", -1.97, 1.05, -2.88], ["Y", 1.88, 0.9, -3.05], ["Y", -1.87, 3.19, -0.06], ["Y", -3.77, -0.14, -0.09], ["Y", 1.9, 3.28, 0.04], ["Y", 3.81, -0.11, -0.11], ["Y", -0.25, -2.12, -3.21], ["O", 1.42, -3.1, -1.89]], "+1": [["O", 1.98, 1.14, -0.64], ["F", -1.84, -1.3, 0.89], ["O", -2.07, 1.14, -0.63], ["F", -0.07, 0.01, 2.48], ["F", 1.89, -1.21, 1.07], ["O", -0.11, 0.01, -2.49], ["F", -0.02, 2.26, 1.05], ["O", 0.47, -2.49, -1.04], ["Y", 1.85, 1.09, -2.88], ["Y", -2.0, 1.12, -2.85], ["Y", 3.74, -0.01, -0.05], ["Y", 1.86, 3.25, -0.06], ["Y", -0.21, -2.08, -3.14], ["Y", -1.91, 3.26, -0.04], ["Y", -3.82, -0.06, -0.05], ["Y", -2.03, -3.39, -0.05]], "0": [["F", 0.0, -0.01, 2.38], ["O", -1.98, 1.15, -0.83], ["O", 1.99, 1.15, -0.82], ["O", 0.0, -2.31, -0.81], ["F", 1.97, -1.14, 0.91], ["F", -1.99, -1.12, 0.91], ["F", -0.01, 2.28, 0.92], ["O", -0.01, -0.01, -2.55], ["Y", 3.79, 0.0, -0.19], ["Y", -3.79, 0.0, -0.2], ["Y", 1.89, 3.29, -0.2], ["Y", -1.91, -3.29, -0.19], ["Y", -1.9, 3.29, -0.2], ["Y", 1.9, -3.29, -0.19], ["Y", 2.0, 1.16, -3.03], ["Y", 0.0, -2.32, -3.02]], "-1": [["O", -2.03, 1.17, -0.69], ["O", 0.0, -2.34, -0.7], ["O", 2.03, 1.17, -0.69], ["F", 0.0, 0.01, 2.45], ["O", 0.0, -0.01, -2.48], ["F", 1.98, -1.14, 0.99], ["F", -1.98, -1.14, 0.99], ["F", 0.0, 2.29, 1.0], ["Y", -1.89, 1.09, -2.92], ["Y", 1.89, 1.09, -2.92], ["Y", 0.01, -2.19, -2.92], ["Y", -1.9, -3.29, -0.11], ["Y", 3.8, 0.0, -0.11], ["Y", -3.8, 0.0, -0.11], ["Y", 1.9, -3.29, -0.11], ["Y", 1.9, 3.29, -0.1]]}}}, "notes": {"on all the methods": ["Charges from +3 to −1 were calculated, in a supercell of 66 atoms whose images lie 10.0 Å apart. There, at one mean-value k-point, away from Γ, VASP relaxed 56 defect structures with PBEsol, and then, with r²SCAN, the best at each charge that the defect held. A relaxation stops, often at its first step in the second functional, once it is predicted to gain under 4 meV more in the first or 8 meV in the second (16 after its first step), and that gain is counted. One that runs out of steps may have up to 50 meV left. The size correction (after Kumagai and Oba) uses a static permittivity of 11.8 to 12.6 by axis. Of the structures in PBEsol, 28 began from random distortions, at charges of +2, +1 and −1, and 23 of these came to no usable end. Where PBEsol left other forms near the best there, the lowest few were relaxed in r²SCAN too. Last, at +1, three in PBEsol began with two of the host's O atoms joined, which led to a lower state at a charge of +3, +2 and +1. That stage, with its finds carried to nearby charges, lowered the first supercell's own state by 1.96 eV at +3, 0.09 eV at +2 and 0.33 eV at +1.", "This Sr has no valence electron left to give once the defect's charge is −1, so at +1 the further holes are on the host's atoms.", "Only the nearest neighbours are listed, so longer bonds may be left out.", "Every value leaves out spin–orbit coupling, which in r²SCAN hardly changes the host's gap.", "The host was relaxed with its symmetry kept. On a coarser k-mesh that both codes took, VASP's gap with the supercell's PAW files differs from our DFT code's in HSE06 by −0.002 eV (+0.0%), and in DD-RSH-CAM by +0.013 eV (+0.2%).", "DD-RSH-CAM's share of exact exchange comes from the electronic permittivity in r²SCAN, and wasn't made self-consistent. Fitted to the screening in the random-phase approximation on r²SCAN's bands, its inverse range is 1.47 Å⁻¹.", "The search can still miss a lower structure. In 91 settled defects of a random sample, twelve further random starting structures at each charge that they held lowered the least energy at some Fermi level by over 0.1 eV in 11, in r²SCAN's first supercell. The median of those falls was 0.4 eV (17% of the gap), and the largest 1.9 eV. Counting unstable charges too, 27 of 424 states fell by over 0.1 eV. This record's values include no such further random structures.", "At a charge of +2 and +1, the search's last stage replaced its earlier state, for a gain of under 0.5 eV. That earlier state could still be the lower in a larger supercell or a hybrid.", "To scale any error here, 0.1 eV is 1.5% of this crystal's gap in HSE06. The tests and other runs of ours that the methods' notes cite mostly used earlier builds of the programs."], "on r²SCAN": ["Aligned by the mean electrostatic potential, HSE06's valence-band top lies 0.74 eV below r²SCAN's, and its conduction-band bottom 0.39 eV above r²SCAN's, whose gap is 5.50 eV with the supercell's settings. Unless it is said below, a deep level stays put while those edges move, so its depth changes by that edge's shift.", "With r²SCAN, VASP also relaxed the states that are stable or nearly so in a larger supercell, of 132 atoms whose images lie 12.8 Å apart, and corrected them likewise. That changed their energies by +0.17 eV at +3, +0.08 eV at +1, 0.00 eV at 0 with the hole trapped and −0.01 eV at −1. The results include those changes, while the structures and the relaxation that follows a capture are the first cell's. Any other charge takes the change of the nearest one that was repeated without a trapped carrier. Counting from the valence-band top, the first cell alone gave (+3/+1) unsettled at 0.50 eV; (+1/0) unsettled at 0.82 eV; (0/−1) at 1.52 eV.", "The level (+1/0) isn't settled, since if the localised hole comes out too deep, it comes out too near the valence band. The crossing (+1/−1) doesn't depend on that, and lies 1.12 eV above the valence-band top. At the level (0/−1) the hole is localised on a single O (one with 1 Sr and 3 Y neighbours). Its energy is taken from the orbital that it empties, in the distorted cell with that orbital filled, since r²SCAN would spread it out, and moves with the valence-band top from r²SCAN to HSE06.", "At a charge of −1, it has 4 O at 2.44 to 2.48 Å and 4 F at 2.45 to 2.50 Å, where Y had 4 O at 2.26 Å and 4 F at 2.43 Å. At a charge of +1, it has 4 O at 2.37 to 2.74 Å and 4 F at 2.42 to 2.49 Å, where Y had 4 O at 2.26 Å and 4 F at 2.43 Å, and one O atom has moved 0.7 Å away from the defect's site, and two O have formed a bond of 1.52 Å. At a charge of +3, with two unpaired electrons and 83% of the atoms' spin on four O, it has 4 O at 2.39 to 2.75 Å and 4 F at 2.42 to 2.51 Å, where Y had 4 O at 2.26 Å and 4 F at 2.43 Å, and 2 O atoms have moved 0.7 Å off their sites, and two O have formed a bond of 1.37 Å. At a charge of 0 the defect has the localised hole. 75% of its orbital is on one O. The O's 3 bonds to Y, of 2.23 Å, lengthen by 0.13 Å, and its bond to Sr, of 2.48 Å, lengthens by 0.07 Å.", "At a charge of 0 the defect can capture an electron from the conduction-band bottom, which frees 5.13 eV. The atoms then move, by 2.6 amu^½ Å in mass-weighted distance, and give 1.26 eV to phonons, so the emission peaks at 3.87 eV. Of that relaxation, 0.41 eV is the correction for the cell's size, mostly for the ions' polarisation beyond it. The motion and its forces are only those within the cell. By the forces that set off that motion, the phonons' mean energy is 44 meV, and so the Huang–Rhys factor is 28. That makes the band 0.56 eV wide at half its height in the cold, and 0.67 eV at 300 K. The two states' parabolas cross 3.0 eV up, which is the classical barrier to capture without light. Any error in HSE06's gap passes into these energies. Stiff modes rule the phonons' mean energy, so the Huang–Rhys factor is a lower bound. The electron is taken from its band's edge, though by this method it first traps itself in this crystal, by perhaps 0.66 eV, which would lower the zero-phonon line by as much. In our tests of an earlier version of this method in GaN, emission peaks were 0.15 to 0.9 eV too low, or 4 to 26% of its gap.", "These further numbers aren't settled. A state at a charge of +2 isn't counted, since this method can't put a further, loosely held hole on the same footing as the trapped first one. If it is counted, then by r²SCAN's own states, at +3, +2, +1, 0 and −1, without the trapped one, (+3/+2) lies 0.37 eV above the valence-band top, and (+2/+1) lies 0.54 eV above the valence-band top.", "At a charge of +3, but for the move of the valence-band top to HSE06's, holes are bound hardly more deeply than in the perfect crystal, if at all, and may lie on the host. So that charge isn't counted. By this method a hole also traps itself in the perfect crystal, by 0.97 eV, so no more than the rest of its depth binds it to the defect. Whether a charge more positive than +1 is stable isn't known, since that turns on an energy that this method can't give.", "These numbers aren't settled, and are only for information. With the Fermi level at the valence-band top, the formation energy came out at 0.30 eV at a charge of +3. Counted from the valence-band top, the runs put the level (+3/+1) at 0.45 eV and the level (+1/0) at 0.74 eV.", "F₂ and O₂ are taken as no richer than at 1000 K and 1 bar, and all else is at 0 K. With the Fermi level less than 3.18 eV below the conduction-band bottom its energy is below zero, so it would form until it had pushed the Fermi level back.", "The charge 0 may not be stable, since its hole moves with a band edge that may lie far beyond HSE06's. HSE06 often makes so wide a gap too narrow, by a few tenths of an eV or, in the widest, by over 2 eV, so levels may lie further from one edge or both than is given, and one just inside the true gap may be missed. The edges' error also passes into the formation energies of charged states, and of those with a shallow or localised carrier.", "The chemical potentials rest on energies at 0 K in r²SCAN, by our DFT code, of the elements, the host and any competing phases, each relaxed within its symmetry and searched for lower magnetic states in small cells. Those phases were picked from lists of known and predicted crystals by earlier calculations and learned potentials' estimates, so one may have been missed. Unmeasured cells that seem to be only the host with a little of the guest weren't counted.", "Between the charges +3 and +1 this Sr's Bader charge changes by only 0.02 e, so the carriers that make that difference probably lie mostly on the host's atoms.", "Between the charges +1 and −1 this Sr's Bader charge changes by only 0.02 e, so the carriers that make that difference probably lie mostly on the host's atoms."], "on HSE06": ["Our DFT code then relaxed the perfect cell and six of the defect's structures in HSE06, on the same lattice. The perfect cell's atoms moved by up to 0.01 Å, which gained 0.02 eV, and the defect's structures were given the same moves beforehand. The valence-band top and the gap of 6.64 eV are HSE06's by our DFT code for the crystal's own cell, whose atoms were relaxed likewise, but on a k-mesh and with its symmetry kept. That hardly changed the gap.", "The study in r²SCAN has these doubts. At a charge of +3, but for the move of the valence-band top to HSE06's, holes are bound hardly more deeply than in the perfect crystal, if at all, and may lie on the host. So that charge isn't counted. By this method a hole also traps itself in the perfect crystal, by 0.97 eV, so no more than the rest of its depth binds it to the defect. Whether a charge more positive than +1 is stable isn't known, since that turns on an energy that this method can't give. The hybrid started only from its structures, so a level beside a charge of +3 isn't settled here either.", "At a charge of +3 the last holes include some on the host's atoms, up to 4.2 Å from the guest. Their level of 0.30 eV is hardly deeper, if at all, than that of a hole in the perfect crystal, which we estimate at 0.51 eV. So that charge isn't counted. Whether a charge more positive than +2 is stable isn't known.", "At each structure's end our DFT code searched for a lower electronic state, with the net spin free. The atoms were held in that search, so it can miss a state that is lower only once they have moved. For the states that count it found none more than 0.03 eV lower.", "With r²SCAN, VASP also relaxed the states that are stable or nearly so in a larger supercell, of 132 atoms whose images lie 12.8 Å apart, and corrected them likewise. That changed their energies by +0.17 eV at +3, +0.08 eV at +1, 0.00 eV at 0 and −0.01 eV at −1. HSE06 wasn't run in that cell, and its energies at those charges are given the same changes. Any other charge takes the change of the nearest one that was repeated without a trapped carrier. Where its own hole is spread and not trapped, that state takes the change of the one without it.", "As the Fermi level rises through the gap, the defect's charge seems to go from +3 to +2, then +1, then −1. (+3/+2) isn't settled, and came out 0.30 eV above the valence-band top and 6.34 eV below the conduction-band bottom. (+2/+1) lies 0.64 eV above the valence-band top and 6.00 eV below the conduction-band bottom. (+1/−1) lies 1.31 eV above the valence-band top and 5.33 eV below the conduction-band bottom. It takes more than one electron at once (negative U), and there the charge 0 lies 0.37 eV higher.", "Counting from the valence-band top, the study from r²SCAN's energies, in the same gap, has (+3/+1) unsettled at 0.45 eV; (+1/0) unsettled at 0.74 eV; (0/−1) at 1.51 eV. That study's energy at a charge of 0 isn't plain r²SCAN's, whose self-interaction tends to spread a carrier. The trapped hole's energy is taken from its orbital, as calculated in the same structure without that carrier. Not all of that study's levels are settled.", "At a charge of −1, it has 4 O at 2.44 to 2.47 Å and 4 F at 2.46 to 2.50 Å, where Y had 4 O at 2.26 Å and 4 F at 2.43 Å. At a charge of +1, it has 4 O at 2.38 to 2.75 Å and 4 F at 2.42 to 2.49 Å, where Y had 4 O at 2.26 Å and 4 F at 2.43 Å, and one O atom has moved 0.8 Å away from the defect's site, and two O have formed a bond of 1.50 Å. At a charge of +2, with one unpaired electron and 90% of the atoms' spin on two O, it has 4 O at 2.37 to 2.75 Å and 4 F at 2.42 to 2.52 Å, where Y had 4 O at 2.26 Å and 4 F at 2.43 Å, and 2 O atoms have moved 0.7 Å off their sites, and two O have formed a bond of 1.31 Å. At a charge of +3, with two unpaired electrons and 91% of the atoms' spin on four O, it has 4 O at 2.39 to 2.76 Å and 4 F at 2.42 to 2.53 Å, where Y had 4 O at 2.26 Å and 4 F at 2.43 Å, and 2 O atoms have moved 0.7 Å off their sites, and two O have formed a bond of 1.32 Å.", "The defect's own relaxation in HSE06 gained 0.11 eV at +3, 0.17 eV at +2, 0.03 eV at +1, 0.01 eV at 0 and 0.00 eV at −1. With self-interaction taken out, the study in r²SCAN traps a hole 1.51 eV from the valence-band top, at a charge of 0. Methods can differ by half an eV or more on such a carrier, even on one structure.", "The following capture's numbers are only for information, and aren't settled, since one of its two states isn't counted as stable. At a charge of 0 the defect can capture an electron from the conduction-band bottom, which frees 5.70 eV. The atoms then move, by 2.9 amu^½ Å in mass-weighted distance, and give 1.45 eV to phonons, so the emission peaks at 4.25 eV. Of that relaxation, 0.43 eV is the correction for the cell's size, mostly for the ions' polarisation beyond it. The motion and its forces are only those within the cell. By the forces that set off that motion, the phonons' mean energy is 44 meV, and so the Huang–Rhys factor is 33. That makes the band 0.59 eV wide at half its height in the cold, and 0.71 eV at 300 K. The two states' parabolas cross 3.1 eV up, which is the classical barrier to capture without light. Any error in HSE06's gap passes into these energies. This capture is at the level (0/−1), 0.94 eV above the valence-band top and 5.70 eV below the conduction-band bottom. That isn't among the levels above, since the state at a charge of 0 misses being stable by 0.37 eV where it comes nearest. In that state, with one unpaired electron and 81% of the atoms' spin on one O, it has 4 F at 2.38 to 2.46 Å and 4 O at 2.44 to 2.58 Å, where Y had 4 O at 2.26 Å and 4 F at 2.43 Å.", "HSE06 often makes so wide a gap too narrow, by a few tenths of an eV or, in the widest, by over 2 eV, so levels may lie further from one edge or both than is given, and one just inside the true gap may be missed.", "The search can miss holes that are trapped on separate anions, and the hybrid was given a further start for them only where its notes say so, on one choice of atoms. So a state with several holes may lie lower than any here, by some tenths of an eV or more, which would move or add levels on the valence band's side."], "on DD-RSH-CAM": ["Our DFT code then relaxed the perfect cell and six of the defect's structures in DD-RSH-CAM, on the same lattice. The perfect cell's atoms moved by up to 0.01 Å, which gained 0.02 eV, and the defect's structures were given the same moves beforehand. The valence-band top and the gap of 8.52 eV are DD-RSH-CAM's by our DFT code for the crystal's own cell, whose atoms were relaxed likewise, but on a k-mesh and with its symmetry kept. That hardly changed the gap. DD-RSH-CAM's share of exact exchange falls from 100% at short range to 31% at long range, which is the inverse of the crystal's electronic permittivity, and is half way between at 0.3 Å.", "The study in r²SCAN has these doubts. At a charge of +3, but for the move of the valence-band top to HSE06's, holes are bound hardly more deeply than in the perfect crystal, if at all, and may lie on the host. So that charge isn't counted. By this method a hole also traps itself in the perfect crystal, by 0.97 eV, so no more than the rest of its depth binds it to the defect. Whether a charge more positive than +1 is stable isn't known, since that turns on an energy that this method can't give. The hybrid started only from its structures, so a level beside a charge of +3 isn't settled here either.", "At a charge of +3 the last holes include some on the host's atoms, up to 4.2 Å from the guest. Their level of 1.56 eV is hardly deeper, if at all, than that of a hole in the perfect crystal, which we estimate at 1.93 eV. So that charge isn't counted. Whether a charge more positive than +2 is stable isn't known.", "At each structure's end our DFT code searched for a lower electronic state, with the net spin free. The atoms were held in that search, so it can miss a state that is lower only once they have moved. For the states that count it found none more than 0.03 eV lower.", "With r²SCAN, VASP also relaxed the states that are stable or nearly so in a larger supercell, of 132 atoms whose images lie 12.8 Å apart, and corrected them likewise. That changed their energies by +0.17 eV at +3, +0.08 eV at +1, 0.00 eV at 0 and −0.01 eV at −1. DD-RSH-CAM wasn't run in that cell, and its energies at those charges are given the same changes. Any other charge takes the change of the nearest one that was repeated without a trapped carrier. Where its own hole is spread and not trapped, that state takes the change of the one without it.", "As the Fermi level rises through the gap, the defect's charge seems to go from +3 to +2, then +1, then −1. (+3/+2) isn't settled, and came out 1.56 eV above the valence-band top and 6.97 eV below the conduction-band bottom. (+2/+1) lies 1.96 eV above the valence-band top and 6.56 eV below the conduction-band bottom. (+1/−1) lies 2.58 eV above the valence-band top and 5.95 eV below the conduction-band bottom. It takes more than one electron at once (negative U), and there the charge 0 lies 0.15 eV higher.", "Counting from the valence-band top, the study from r²SCAN's energies, in HSE06's gap of 6.6 eV, has (+3/+1) unsettled at 0.45 eV; (+1/0) unsettled at 0.74 eV; (0/−1) at 1.51 eV. That puts (0/−1) 5.13 eV below HSE06's conduction-band bottom. That study's energy at a charge of 0 isn't plain r²SCAN's, whose self-interaction tends to spread a carrier. The trapped hole's energy is taken from its orbital, as calculated in the same structure without that carrier. Not all of that study's levels are settled.", "At a charge of −1, it has 4 O at 2.46 Å and 4 F at 2.47 to 2.50 Å, where Y had 4 O at 2.26 Å and 4 F at 2.43 Å. At a charge of +1, it has 4 O at 2.38 to 2.77 Å and 4 F at 2.42 to 2.50 Å, where Y had 4 O at 2.26 Å and 4 F at 2.43 Å, and one O atom has moved 0.8 Å off its site, and two O have formed a bond of 1.47 Å. At a charge of +2, with one unpaired electron and 95% of the atoms' spin on two O, it has 4 O at 2.37 to 2.77 Å and 4 F at 2.42 to 2.53 Å, where Y had 4 O at 2.26 Å and 4 F at 2.43 Å, and 2 O atoms have moved 0.8 Å off their sites, and two O have formed a bond of 1.28 Å. At a charge of +3, with two unpaired electrons and 94% of the atoms' spin on four O, it has 4 O at 2.38 to 2.77 Å and 4 F at 2.41 to 2.54 Å, where Y had 4 O at 2.26 Å and 4 F at 2.43 Å, and 2 O atoms have moved 0.7 to 0.8 Å off their sites, and two O have formed a bond of 1.29 Å.", "The defect's own relaxation in DD-RSH-CAM gained 0.24 eV at +3, 0.33 eV at +2, 0.07 eV at +1, 0.03 eV at 0 and 0.00 eV at −1. With self-interaction taken out, the study in r²SCAN traps a hole 1.51 eV from the valence-band top, at a charge of 0. Methods can differ by half an eV or more on such a carrier, even on one structure.", "The following capture's numbers are only for information, and aren't settled, since one of its two states isn't counted as stable. At a charge of 0 the defect can capture an electron from the conduction-band bottom, which frees 6.10 eV. The atoms then move, by 3.1 amu^½ Å in mass-weighted distance, and give 1.64 eV to phonons, so the emission peaks at 4.46 eV. Of that relaxation, 0.45 eV is the correction for the cell's size, mostly for the ions' polarisation beyond it. The motion and its forces are only those within the cell. By the forces that set off that motion, the phonons' mean energy is 44 meV, and so the Huang–Rhys factor is 37. That makes the band 0.63 eV wide at half its height in the cold, and 0.76 eV at 300 K. The two states' parabolas cross 3.0 eV up, which is the classical barrier to capture without light. Any error in DD-RSH-CAM's gap passes into these energies. This capture is at the level (0/−1), 2.43 eV above the valence-band top and 6.10 eV below the conduction-band bottom. That isn't among the levels above, since the state at a charge of 0 misses being stable by 0.15 eV where it comes nearest. In that state, with one unpaired electron and 88% of the atoms' spin on one O, it has 4 F at 2.39 to 2.46 Å and 4 O at 2.46 to 2.59 Å, where Y had 4 O at 2.26 Å and 4 F at 2.43 Å.", "In our tests on oxides of Zn, Cd or main-group metals, DD-RSH-CAM's gap was usually wider than the measured one, in nine of them by 0.7 eV on average. So this gap may be too wide, and levels may lie nearer one edge or both than is given.", "The search can miss holes that are trapped on separate anions, and the hybrid was given a further start for them only where its notes say so, on one choice of atoms. So a state with several holes may lie lower than any here, by some tenths of an eV or more, which would move or add levels on the valence band's side."]}, "run_times": ["HSE06 single point, with a search for lower states, in our DFT code, 2 runs (66 atoms): 251 to 272 s each on 8 vCPUs (AMD EPYC, Intel Xeon).", "HSE06 relaxation, with a search for lower states, in our DFT code, 7 runs (66 atoms): 174 to 1,965 s each on 8 vCPUs (AMD EPYC, Intel Xeon).", "HSE06 band edges of the host in our DFT code (6 atoms): 12 s on 16 vCPUs (AMD EPYC).", "HSE06 relaxation of the host's own cell in our DFT code (6 atoms): 43 s on 8 vCPUs (AMD EPYC).", "HSE06 band edges of the host in our DFT code (6 atoms): 22 s on 8 vCPUs (AMD EPYC).", "DD-RSH-CAM single point, with a search for lower states, in our DFT code, 2 runs (66 atoms): 178 to 415 s each on 8 vCPUs (AMD EPYC).", "DD-RSH-CAM relaxation, with a search for lower states, in our DFT code, 7 runs (66 atoms): 368 to 2,963 s each on 8 vCPUs (AMD EPYC, Intel Xeon).", "DD-RSH-CAM band edges of the host in our DFT code (6 atoms): 27 s on 16 vCPUs (AMD EPYC).", "DD-RSH-CAM relaxation of the host's own cell in our DFT code (6 atoms): 59 s on 8 vCPUs (AMD EPYC).", "DD-RSH-CAM band edges of the host in our DFT code (6 atoms): 104 s on 8 vCPUs (Intel Xeon).", "HSE06 single point of a reference in our DFT code, 2 runs (1 to 2 atoms): 17 to 32 s each on 8 vCPUs (AMD EPYC).", "r²SCAN single point, with a search for lower states, in our DFT code, 5 runs (66 atoms): 31 to 180 s each on 8 vCPUs (AMD EPYC, Intel Xeon).", "r²SCAN single point of a reference in our DFT code, 2 runs (1 to 2 atoms): 6 to 7 s each on 8 vCPUs (AMD EPYC, Intel Xeon)."]}